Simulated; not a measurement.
{"film": "amorphous InGaZnO₄ of low density (5.24 g/cm³)", "defect": "one F in place of an O", "series": "F atoms in place of O in amorphous InGaZnO₄ of low density (5.24 g/cm³), from site to site", "method": "Plane-wave PAW DFT in our DFT code, at the one k-point (¼, ¼, ¼) and at the film's own fixed lattice. r²SCAN found the structures, with the middle of a smooth cutoff at 330 eV in the searches and then at 540 eV. HSE06, DD-PBE0 and HISS are single points at those structures, at 510 eV. DD-PBE0 has 1/ε∞ = 0.307 of exact exchange, by the film's calculated ε∞, and HISS is a double range-separated hybrid. An even number of electrons was relaxed without spin, and then tested for a lower magnetic state in r²SCAN, but not in the hybrids. \"HSE06, relaxed\" is no single point, but has each structure converged again in HSE06. At each charge DFT relaxed starting structures about the site. Where a first round of those gave a form of the wanted sort, with an even number of electrons, a learned potential proposed more. The lowest form of that sort was taken, which needn't be the lowest in the cell. Where hops were searched, it then settled, step by step, into any lower minimum that it reaches with its charge kept, either over less than 0.2 eV or, if that minimum is no hop away, by a way no higher than its lowest hop. The film wasn't annealed about it. At +1 it's the ion F⁻ at the chosen O's site, or within 2.5 Å of it. At −1, r²SCAN searched for a form that traps two further electrons on metals, of which one lies within 4.2 Å of that site or of the ion. Where there is none, or the level (+1/−1) lies over the conduction edge, it's a shallow donor as far as this search shows, and any such trap is at most metastable. Its starts had the ion at or beside its site, so that form and level are for an ion that has had no time to diffuse away. Parting into a neutral vacancy and a distant ion is often lower, and is estimated apart, where both were calculated. That adds the vacancy's formation energy to that of the added ion that is its cell's lowest in r²SCAN, with no interaction or barrier. Charge 0 wasn't searched, since all three traps of one electron that we tested gave it to the band in a larger cell. A formation energy has the Fermi level at the same method's conduction edge, counts F from ½F₂ and O from ½O₂ at rest, and has Kumagai and Oba's correction for a charge's images. A level (q/q′) is the Fermi level at which those charges' lowest forms tie. Unless they say otherwise, levels are counted from the same method's conduction edge in the perfect cell, with its atoms at rest, so a positive one is in the band. The valence edge is that cell's highest filled level, and a level under it means that the holes would rather be in the band. Two charges' forms may lie at different places, and what is calculated from both then includes the energy of that move. The edges are from a 2×2×2 mesh through Γ. Electrons that spread over more than a quarter of the atoms are the band's, and give no value. Atoms' charges and spins, lengths and harmonic wavenumbers are r²SCAN's, the last with all but the defect's own atoms held. A free energy adds the ideal gases, those atoms' modes and an O₂'s spin states, less the chosen O's three modes for each O of the film that those atoms include or replace, and no other change in the film's vibrations or edges. To see whether the glass itself had relaxed, each of r²SCAN's forms was undone and relaxed, which can miss a gain. A form one hop away wasn't, and may include one. It's the end of a hop that was recorded, and others may end lower. In, Ga and Zn count as bonded to O, F or N within 2.65, 2.35 and 2.5 Å, and to Cl within 0.35 more. Two anions are bonded within 2.1 Å, or 2.3 with Cl. A metal's count of O leaves out an added O₂. Its bond to O is broken or made if it passes that length by 0.15 Å on both sides. Coordinates are in Å from the middle of the defect's anions, or from the O that has most of a lone hole, as are a form's distances to the chosen site and to other forms. The film's change leaves out any atom that is added or taken out, with its bonds.", "film's_making": "The film is modelled by 8 cubic, periodic and stoichiometric cells of 168 atoms, with no surface and no hydrogen of their own. A learned potential cooled each from a melt, at 10 K/ps from 1,900 to 700 K, in a swollen box that it then released, which left it less dense, with wider voids. r²SCAN relaxed the cells to zero pressure, though a cube keeps a shear stress of about 1 GPa, and aged them: it put a vacancy (neutral, and +2) or a proton at each O, or a hydride beside each metal atom, relaxed, undid that and relaxed again, and kept any form that was over 0.04 eV lower with no O–O or metal–metal bond. A wider search can still find lower ones. A sputtered or ALD film isn't made so, and its structure may differ.", "known_errors": "At 30 sites of ten such defects in three compositions, r²SCAN's search was repeated with up to twice the starts and other random shakes. Of their 55 forms, 51 kept their energy within 0.05 eV. The other four differed by 0.3 to 0.5 eV (20 to 35% of r²SCAN's mean gap), two each way, so a search can miss a lower form. The two that fell were among the five traps beside F or Cl, so the level (+1/−1) may well be too high, there by 0.15 eV. In cells four times as large, relaxed again in r²SCAN at the lower cutoff and with no new search, 55 formation energies moved by 0.13 eV, and 39 levels by 0.12 (root mean squares; both about 9% of that gap). Those of charged added O, of two holes and of two trapped electrons moved by up to 0.5. At the same structures, 16 r²SCAN levels differed in VASP by 0.04 eV, and 47 formation energies by 0.08 (root mean squares; 3 and 6% of that gap). From each method's conduction edge, 27 two-electron levels of added O, and of N, F or Cl in an O's place, lay on average 0.60 eV higher in r²SCAN than in the RPA with G₀W₀'s edge, and 0.42 higher in HSE06 (20 and 14% of G₀W₀'s gap). DD-PBE0's and HISS's differed from the RPA's by 2 and 4% of it (root mean squares).", "lab_check": "No energy or level of this defect in an amorphous film was compared with a measurement, so those and their trends with composition are unchecked. In crystals, the enthalpies of making ZnF₂ and GaF₃ from their metals' oxides and F₂, with O₂ given off, were compared with measured ones, at 298 K and with r²SCAN's harmonic modes. HSE06's were 2.5% off (0.05 eV for each F; a root mean square), within our bar of 0.2 eV, r²SCAN's and DD-PBE0's 3%, and HISS's 6%. In crystalline In₂O₃ and ZnO, r²SCAN's search found no form that traps further electrons. That agrees with measured films of In₂O₃ and (Mg,Zn)O, in which F is a shallow donor, though most of their F gives no carrier. HSE06's gap of amorphous InGaZnO₄ is 21% under measured ones, and DD-PBE0's and HISS's are 8 to 9% over.", "cell": {"atoms": "In24 Ga24 Zn24 O96", "side_Å": 13.47, "film's_density_g/cm³": 5.24}, "site": "cell 3, site 156 (Ga2Zn), an O that was chosen at random, apart from its cell's others", "that_O_in_the_perfect_film": {"its_metals_(and_how_many_O_each_has)": "Ga at 1.80 Å (4 O), Ga at 1.87 Å (4 O), Zn at 1.95 Å (4 O)", "Bader_charge_e": -1.32, "electron's_potential_energy_over_the_mean_at_O_eV": -0.22, "atoms_within_3.5_Å_of_it_xyz": "O 0.00 0.00 0.00; Ga 0.92 -1.16 -1.02; Ga -1.78 0.51 0.20; Zn 0.56 0.54 1.78; O -1.39 1.00 1.97; O 2.36 1.21 1.21; O -2.79 -0.96 -0.19; O -2.13 1.92 -0.88; O 0.58 -2.95 -0.63; O 2.73 -0.76 -1.26; O 0.66 -1.44 -2.81"}, "cell's_gap_eV": {"r²SCAN": 1.25, "HSE06": 2.36, "DD-PBE0": 3.6, "HISS": 3.22, "HSE06, relaxed": 2.39}, "calculated_static_permittivity_in_the_correction": 10.0, "charges": [{"charge": "+1", "starting_structures": "26, of which 1 went to another place or bonding", "it_is": "a fluoride ion", "its_anions": [{"atom": "F", "its_metals_(and_how_many_O_each_has)": "Ga at 1.83 Å (3 O), Zn at 2.02 Å (3 O)", "Bader_charge_e": -0.77}], "from_the_chosen_site_Å": 0.18, "film's_change": {"furthest_move": "O by 1.06 Å", "move_over_0.5_Å": "1 O, 1 Ga and 1 Zn", "bonds_broken": "1 In–O and 1 Zn–O", "bonds_made": "1 Ga–O and 1 Zn–O"}, "atoms_within_3.5_Å_xyz": "F 0.00 0.00 0.00; Ga 1.01 -1.06 -1.09; Zn 0.35 0.81 1.82; O -1.61 1.19 1.90; O 2.18 1.32 1.20; Ga -2.62 0.98 0.33; O -2.82 -0.75 -0.26; O 0.58 -2.80 -0.70; O -2.03 2.02 -1.08; O 2.77 -0.55 -1.27; O 0.68 -1.17 -2.87; O 0.38 -2.50 2.40", "its_own_atoms'_wavenumbers_cm⁻¹": [509, 260, 141], "formation_energy_eV": {"r²SCAN": -0.9, "HSE06": -0.63, "DD-PBE0": -0.08, "HISS": -0.14, "HSE06, relaxed": -0.57}, "of_which_the_images'_correction_in_r²SCAN_eV": 0.16, "to_add_for_a_free_energy_eV": {"against": "1 bar of F₂ and 0.2 bar of O₂"}}, {"charge": "−1", "starting_structures": "40, of which 23 shared their charge with a band, or had no bond to hold it and 1 trapped their charge on other atoms", "it_is": "a fluoride ion, with two electrons trapped near it", "its_anions": [{"atom": "F", "its_metals_(and_how_many_O_each_has)": "Zn at 2.04 Å (3 O), In at 2.22 Å (5 O), In at 2.25 Å (5 O)", "Bader_charge_e": -0.79}], "trapped_electrons": {"of_the_highest_filled_level": "Ga with 3 O has 25% (and gains 0.76 e), Zn with 3 O has 22% (and gains 0.42 e)", "closest_of_those_metals": "Ga–Zn at 2.54 Å, against 3.30 in the perfect film"}, "from_the_chosen_site_Å": 2.82, "film's_change": {"furthest_move": "O by 1.04 Å", "move_over_0.5_Å": "1 O, 1 Ga and 2 Zn", "bonds_broken": "1 In–O and 1 Zn–O", "bonds_made": "1 In–O and 1 Ga–O"}, "atoms_within_3.5_Å_xyz": "F 0.00 0.00 0.00; Zn -0.33 1.68 -1.10; In -2.08 -0.77 0.15; In 0.71 -1.28 -1.71; O 0.35 0.59 -2.52; O -0.95 -2.28 -0.85; O -0.58 2.09 1.52; O 2.27 -1.42 -0.32; O -1.31 -0.89 2.20; O -2.29 1.24 -0.76; Ga 2.43 -1.10 1.57; Ga -1.13 0.86 2.76; O 0.76 3.16 -0.70", "its_own_atoms'_wavenumbers_cm⁻¹": [348, 329, 294], "trapped_electrons'_Kohn–Sham_level_from_the_conduction_edge_eV": {"r²SCAN": -0.7, "HSE06": -1.31, "DD-PBE0": -2.39, "HISS": -1.81, "HSE06, relaxed": -1.43}, "formation_energy_eV": {"r²SCAN": 0.34, "HSE06": 0.32, "DD-PBE0": -0.09, "HISS": 0.32, "HSE06, relaxed": 0.29}, "of_which_the_images'_correction_in_r²SCAN_eV": 0.08, "to_add_for_a_free_energy_eV": {"against": "1 bar of F₂ and 0.2 bar of O₂", "100 °C": -0.05}}], "between_the_charges'_forms_in_r²SCAN_Å": {"+1 and −1": 2.8}, "levels_from_the_conduction_edge_eV": {"(+1/−1)": {"r²SCAN": 0.62, "HSE06": 0.48, "DD-PBE0": -0.01, "HISS": 0.23, "HSE06, relaxed": 0.43}}, "stablest_of_these_charges_at_the_conduction_edge,_before_any_hop": {"r²SCAN": "+1", "HSE06": "+1", "DD-PBE0": "−1", "HISS": "+1", "HSE06, relaxed": "+1"}, "those_methods_agree_on_it": false, "formation_energy_of_this_site's_bare_vacancy,_before_any_settling_elsewhere,_by_charge_eV": {"+2": {"r²SCAN": 3.17, "HSE06": 3.35, "DD-PBE0": 4.47, "HISS": 4.38, "HSE06, relaxed": 3.42}, "0": {"r²SCAN": 3.5, "HSE06": 3.47, "DD-PBE0": 3.68, "HISS": 4.14, "HSE06, relaxed": 3.48}}, "energy_of_filling_it_from_½F₂,_with_electrons_at_the_conduction_edge_eV": {"from charge 0 to +1": {"r²SCAN": -4.39, "HSE06": -4.1, "DD-PBE0": -3.76, "HISS": -4.28, "HSE06, relaxed": -4.05}, "from charge +2 to +1": {"r²SCAN": -4.07, "HSE06": -3.98, "DD-PBE0": -4.55, "HISS": -4.52, "HSE06, relaxed": -3.99}}, "if_it_parts_into_that_vacancy_and_a_distant_ion": {"added_ions_compared_in_this_cell": 2, "formation_energy_of_the_lowest_at_−1_eV": {"r²SCAN": -3.5, "HSE06": -3.48, "DD-PBE0": -4.05, "HISS": -4.05, "HSE06, relaxed": -3.51}, "its_sum_with_the_neutral_vacancy's_eV": {"r²SCAN": 0.0, "HSE06": -0.01, "DD-PBE0": -0.37, "HISS": 0.1, "HSE06, relaxed": -0.03}, "that_sum_over_the_searched_form_at_−1_eV": {"r²SCAN": -0.35, "HSE06": -0.34, "DD-PBE0": -0.27, "HISS": -0.22, "HSE06, relaxed": -0.32}, "level_(+1/−1)_with_that_sum,_from_the_conduction_edge_eV": {"r²SCAN": 0.45, "HSE06": 0.31, "DD-PBE0": -0.14, "HISS": 0.12, "HSE06, relaxed": 0.27}}, "notes": ["At charge −1 the ion lies 2.8 Å from its site, so that form may be better seen as an added ion near a neutral vacancy.", "In r²SCAN, HSE06, HISS and relaxed HSE06 it's a shallow donor here, unless the ion can leave its site behind, and this form at −1 is at most metastable."], "note_on_the_runs": "A run of rough relaxations has up to four, with the time of all and the steps of the longest.", "run_times": ["rough r²SCAN relaxations of a search, in our DFT code, 28 runs (168 atoms): 241 to 4,635 s each on 4 vCPUs (AMD EPYC, Intel Xeon).", "relaxations with a learned potential, and not DFT (168 atoms): 7 s on one shared H100.", "r²SCAN relaxation and single point, in our DFT code, 3 runs (168 atoms): 263 to 789 s each on 8 vCPUs (AMD EPYC, Intel Xeon).", "single points in HSE06, DD-PBE0, HISS, with the search for lower states, in our DFT code, 2 runs (168 atoms): 58 to 74 s each on one H100.", "HSE06 relaxation and single point, in our DFT code, 2 runs (168 atoms): 30 to 37 s each on one H100.", "r²SCAN force constants by finite differences, in our DFT code, 3 runs (168 atoms): 202 to 314 s each on 8 vCPUs (AMD EPYC, Intel Xeon).", "the molecule F₂ in each method, with its modes, in our DFT code (2 atoms): 117 s on 8 vCPUs (AMD EPYC).", "the molecule O₂ in each method, in our DFT code (2 atoms): 46 s on one H200.", "rough r²SCAN relaxations of a search, in our DFT code (168 atoms): 80 s on 8 vCPUs (AMD EPYC).", "single points in HSE06, DD-PBE0, HISS, with the search for lower states, in our DFT code (168 atoms): 42 s on one H200.", "HSE06 relaxation and single point, in our DFT code (168 atoms): 24 s on one H200.", "single points in r²SCAN, HSE06, DD-PBE0, HISS, with the search for lower states, in our DFT code (168 atoms): 137 s on one H200.", "single points in HSE06, with the search for lower states, in our DFT code (168 atoms): 43 s on one H200."]}